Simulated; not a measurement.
{"formula": "La5In2Bi", "space_group": "I4/mcm", "property": "Bader charges", "method": {"name": "r²SCAN, with Bader's analysis of the density", "program": "our DFT code", "known_error": "In our tests on over 100 crystals, our DFT code's and VASP's mean charges of an element differed by 0.01 e in the median, and by about 0.3 e at most, in perchlorates, where our DFT code's match a calculation with all the electrons."}, "notes": ["Sites are numbered by element in the order of the structure's list, and are given only where an element's atoms differ by 0.05 e or more.", "A Bader charge is not an oxidation state: in a salt it's usually smaller, and in an alloy it also counts how the atoms share the space.", "Our own script averages the atoms' charges, and gives any maximum of the density on a bond between two like atoms of a non-metal or metalloid to those atoms.", "The values leave out spin–orbit coupling.", "The remaining notes are on the crystal's structure and ground state.", "r²SCAN can give a metal moments that are too large, or that the real one lacks, and can choose the wrong order."], "caution": "Some of these results are doubtful; see the notes after them.", "values": {"mean_charges_e": null}, "structure": {"cell": {"a": 8.841, "c": 13.768}, "sites": [["La", "4c", 0, 0, 0], ["La", "16l", 0.1652, 0.6652, 0.1512], ["In", "8h", 0.3706, 0.8706, 0], ["Bi", "4a", 0, 0, 0.25]], "relaxed_in": "r²SCAN", "starting_structure": "a calculated one from the Alexandria database"}, "ground_state": {"method": "r²SCAN", "program": "our DFT code", "energy_above_hull_meV_per_atom": 22, "magnetic_order": "ferromagnetic", "kind_of_order_is_decided_in_this_method": false}, "notes_on_the_results": {"notes": ["A run for this analysis departs from the ground state's: a moment differs by 0.74 μB. So one of the two isn't converged, or they are in different states. For that reason its figures, which follow, don't count as the crystal's values.", "Bader charges, in e, as each element's mean: La +1.02, In −1.66 and Bi −1.76.", "Where an element's atoms differ, their charges by site are: La1 +1.20 and La2 +0.97.", "The atoms' regions have mean volumes, in Å³, of: La 29.3, In 38.8 and Bi 45.0.", "The remaining notes are on the crystal's structure and ground state.", "The magnetic order is undecided, since the lowest states are too close to rank with confidence."]}, "run_times": {"this_property": ["Our DFT code, r²SCAN single point with Bader charges, 2 runs (16 atoms, 200 k-points, spin-polarised): 1.7 to 2.9 min each on 16 vCPUs (AMD EPYC)."]}}